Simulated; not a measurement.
{"formula": "Y8CAs3Se3", "space_group": "R-3m", "property": "optical response and colour of a metal", "method": {"name": "r²SCAN+rVV10", "program": "dft", "known_error": "In our tests on 21 metals, its reflectance near 633 nm missed the measured one by 4 percentage points in the median, but by 19 to 28 in copper, TiN and AuAl₂, and in an earlier test by 38 in VN."}, "notes": ["The spectrum is that of independent particles, without local fields or spin–orbit coupling. The free electrons' damping isn't calculated, but taken as 0.1 eV. The transitions between bands are smeared by 0.1 eV, and their lifetimes, which would smooth peaks and dips, are left out.", "A reflectance is a flat surface's at normal incidence, and the colour is that of its mirror reflection in daylight. They and ε are means over polarisations. The film is free-standing and has that mean ε, and the sunlight is AM1.5G. The sphere is far smaller than the wavelength, and a value for a range is a mean over photon energy. The dip is the lowest clear local minimum from 390 to 750 nm, and its place is only rough.", "The lowest plasmon is taken as the first energy at which ε₁ rises through zero with an ε₂ under 2, or under 5 if that zero is sharp. The strongest peak of energy loss can lie far higher. Over 8 eV ε₁ often grazes zero, so the plasmon can be many eV wide, and another zero could have counted. Its energy hasn't been tested against measurement."], "structure": {"cell": {"a": 8.068, "c": 19.684}, "sites": [["Y", "6c", 0, 0, 0.2461], ["Y", "18h", 0.1487, 0.8513, 0.0768], ["C", "3a", 0, 0, 0], ["As", "9d", 0.5, 0, 0.5], ["Se", "9e", 0.5, 0, 0]], "relaxed_in": "r²SCAN+rVV10", "starting_structure": "a calculated one from the Alexandria database"}, "values": {"unscreened_plasma_energy_of_free_electrons_eV": 3.05, "polarisation_of_plasmon_and_onset": "none, as they are those of the mean ε", "lowest_plasmon_eV": 16.12, "interband_onset_eV": null, "reflectance_percent": {"450 nm": 30, "550 nm": 25, "633 nm": 18, "650 nm": 18}, "permittivity_at_633_nm": {"ε1": 4.1, "ε2": 3.3}, "dip_in_reflectance": {"wavelength_nm": 670, "reflectance_percent": 18}, "interband_ε2": {"0.5 eV": 29, "0.75 eV": 11, "1 eV": 4.3, "1.25 eV": 5.7, "1.5 eV": 5.0, "2 eV": 3.2, "3 eV": 6.7, "5 eV": 7.0}, "colour_CIELAB": {"L*": 56, "a*": -6, "b*": -10, "C*": 11}, "sunlight_absorbed_by_an_opaque_piece_percent": 63, "daylight_through_a_10_nm_film_percent": 63, "width_of_hyperbolic_range_eV": 0.0, "absorption_of_a_small_sphere_in_water_um2_per_um3": {"400 to 700 nm": 12, "700 to 1350 nm": 18}, "mean_interband_ε2_from_800_to_2500_nm": 8.9}, "ground_state": {"method": "r²SCAN+rVV10", "program": "dft", "energy_above_hull_meV_per_atom": 67, "magnetic_order": "none"}, "notes_on_the_results": {"notes": ["The free electrons' plasma energy is 3.05 eV (3.0 across c and 3.1 along c). The mean ε₁ first rises through zero at 1.48 eV, but with an ε₂ of 5.5 that is too damped to count as a plasmon. The lowest zero that is sharp, or has little loss, is the plasmon at 16.12 eV.", "Up to 8 eV, the mean ε₂ of the transitions between bands has local peaks of 8.5 at 3.9 eV and 7.7 at 5.8 eV. It is already over 1 at 0.3 eV, the lowest energy that is looked at, so no onset is given. A clear window, in which it stays under 1 just above the plasmon, is looked for only where the plasmon lies under 5 eV.", "At 633 nm, depending on the polarisation, it reflects 19% across c and 17% along c, a contrast of 3 points by the unrounded values.", "Between 0.5 and 5 eV, a small sphere of it in water absorbs with its most prominent peak at 1.10 eV, where its cross-section for each volume is 21 μm² per μm³ and ε is −3.3 + 5.4i for the polarisation that absorbs most. By 5 eV that cross-section has risen further, to 43. The sphere's plasmon needs ε₁ near −3.5 and a small ε₂.", "From 1.35 eV to 1.53 eV, ε₁ is negative for one polarisation and positive for another, and that is the widest of several such stretches. But to count as hyperbolic it has to be larger in size than ε₂ in both, and no such range is 0.05 eV wide. Within that stretch it comes nearest at 1.50 eV, where ε is 0.39 + 5.7i across c and −0.34 + 4.6i along c."]}, "run_times": {"this_property": ["r²SCAN+rVV10 single point with independent-particle optics (15 atoms, 6×6×6 k-mesh, 237 bands, k·p interpolation between the k-points): 54 s on 16 vCPUs (Intel Xeon)."]}}